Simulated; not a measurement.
{"formula": "SrBOF3", "space_group": "P2_1/c", "property": "refractive index and optical absorption", "method": {"name": "r²SCAN by independent particles, moved to HSE06's gap, without excitons, local fields, phonons or spin–orbit coupling", "program": "dft", "known_error": "In our tests on 54 crystals with direct gaps over 1.2 eV, it missed the refractive index measured below the gap by 3% on average, while Abbe numbers were about a quarter too high, and absorption near the edge was often only half the measured."}, "notes": ["The onsets share the error of HSE06's gap. In our tests on 19 crystals other than halides to which it gave over 6 eV, HSE06 missed the measured gap, mostly an edge of absorption, by 0.65 eV on average, and was usually too narrow.", "The remaining notes are on the crystal's structure and ground state.", "The gap of a halide in r²SCAN is typically 25 to 35% too narrow, by our tests."], "structure": {"cell": {"a": 4.451, "b": 14.606, "c": 4.268, "beta": 91.28}, "sites": [["Sr", "4e", 0.229, 0.0875, 0.2586], ["B", "4e", 0.267, 0.7069, 0.6694], ["O", "4e", 0.196, 0.7138, 0.3445], ["F", "4e", 0.1248, 0.6244, 0.7772], ["F", "4e", 0.2715, 0.5068, 0.2571], ["F", "4e", 0.4133, 0.1859, 0.7814]], "relaxed_in": "r²SCAN", "starting_structure": "a guess, made by putting other elements into another crystal's structure, and relaxing or resizing it with learned potentials"}, "values": {"refractive_index_at_long_wavelengths": 1.51, "electronic_permittivity": 2.28, "refractive_index_at_589_nm": 1.52, "refractive_index_at_589_nm_by_polarisation": {"along b": 1.51, "at 3° from a": 1.52, "nearly perpendicular to the ab plane": 1.52}, "birefringence_at_long_wavelengths": 0.01, "birefringence_at_589_nm": 0.01, "abbe_number": 110, "onset_of_direct_absorption_at_1_per_μm_eV": 9.57, "onset_above_band_gap_eV": 0.66, "onset_of_direct_absorption_at_10_per_μm_eV": 10.38, "direct_absorption_at_589_nm_per_μm": 0, "efficiency_of_an_ideal_solar_cell_0.5_μm_thick_by_direct_absorption_percent": 0.0}, "ground_state": {"method": "r²SCAN", "program": "dft", "energy_above_hull_meV_per_atom": 4, "magnetic_order": "none"}, "notes_on_the_results": {"notes": ["Every transition is moved up by 1.17 eV, which makes the least direct gap 9.06 eV, as in HSE06. The band gap in HSE06 is 8.90 eV, and without phonons nothing is absorbed between the two.", "The transition across r²SCAN's least direct gap, at Γ, is forbidden or nearly so: its Kane energy 2|p|²/m is under 0.01 eV. The first transition at that point whose mean Kane energy is 1 eV or more lies 0.71 eV higher.", "Direct absorption that is under 1 per μm, but can still matter in a thick piece, begins at the least direct gap of 9.06 eV.", "Some polarisation reaches 1 per μm at 9.28 eV, and at 9.77 eV all of them do, a spread of 0.50 eV. The first polarisation lies at 37° from c and the last along b, 90° apart.", "Up to 16 eV, the mean ε₂, smoothed, has a peak of 2.8 at 12.3 eV."]}, "run_times": {"this_property": ["HSE06 single point with band energies (24 atoms, 18 k-points, bands at 6 k-points): 23 s on 16 vCPUs (AMD EPYC).", "r²SCAN single point with independent-particle optics, 2 runs (24 atoms, 60 k-points): 39 s (1 k-point for the optics, 73 empty bands) and 9.4 min (97 empty bands) on 4 vCPUs (AMD EPYC).", "Together these used 46 vCPU-minutes."]}}